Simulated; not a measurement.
{"formula": "LaY3Bi4", "space_group": "Cmmm", "property": "Bader charges", "method": {"name": "r²SCAN+rVV10, with Bader's analysis of the density", "program": "our DFT code", "known_error": "In our tests on over 100 crystals, our DFT code's and VASP's mean charges of an element differed by 0.01 e in the median, and by about 0.3 e at most, in perchlorates, where our DFT code's match a calculation with all the electrons."}, "notes": ["A Bader charge is not an oxidation state: in a salt it's usually smaller, and in an alloy it also counts how the atoms share the space.", "Our own script averages the atoms' charges, and gives any maximum of the density on a bond between two like atoms of a non-metal or metalloid to those atoms.", "Electrons between the atoms, as in an electride, count as an atom's unless the density has a maximum there.", "The values leave out spin–orbit coupling."], "values": {"mean_charges_e": {"La": 1.53, "Y": 1.71, "Bi": -1.66}, "mean_basin_volumes_Å3": {"La": 24.1, "Y": 17.8, "Bi": 45.5}}, "structure": {"cell": {"a": 9.017, "b": 12.757, "c": 4.514}, "sites": [["La", "2a", 0, 0, 0], ["Y", "2b", 0.5, 0, 0], ["Y", "4f", 0.25, 0.25, 0.5], ["Bi", "4h", 0.2586, 0, 0.5], ["Bi", "4i", 0, 0.2544, 0]], "relaxed_in": "r²SCAN+rVV10", "starting_structure": "a calculated one from the Alexandria database"}, "ground_state": {"method": "r²SCAN+rVV10", "program": "our DFT code", "energy_above_hull_meV_per_atom": 11, "magnetic_order": "none"}, "notes_on_the_results": {"notes": ["The remaining notes are on the crystal's structure and ground state.", "Spin–orbit coupling takes the ground state's density of states at the Fermi level from 0.11 to 0.15 per eV per atom."]}, "run_times": {"this_property": ["Our DFT code, r²SCAN+rVV10 single point with Bader charges (8 atoms, 336 k-points): 28 s on 4 vCPUs (AMD EPYC)."]}}